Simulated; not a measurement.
{"formula": "CaPa2S6", "space_group": "P-31m", "property": "effective masses", "method": {"name": "r²SCAN+rVV10 without spin–orbit coupling or phonons, as the bare bands' conductivity masses, averaged over each edge's carriers at 300 K", "program": "The DFT code and BoltzTraP2 26.3.1"}, "notes": ["A carrier's mass is the harmonic mean over directions.", "The distance to the next band is the least at one k-point, among the states within 0.1 eV of the edge.", "Spin–orbit coupling splits a degenerate valence top, and can make the holes' density-of-states mass lighter.", "In reality an actinide's 5f bands are much changed by spin–orbit coupling and by correlation, which are left out, so the figures for any edge that is made of them are only a rough guide.", "The remaining notes are on the crystal's structure and ground state.", "Few compounds of Pa have been made, so a missing competing phase is likelier than usual.", "The gap in r²SCAN+rVV10 is typically 20 to 30% too narrow, by our tests.", "With spin–orbit coupling a gap in r²SCAN+rVV10 is usually too narrow, so it needn't be nearer the real one than the gap without."], "caution": "Some of these results are doubtful; see the notes after them.", "values": {"electron_mass_mₑ": 10, "electron_masses_by_direction_mₑ": {"in the ab plane": 8.1, "along c": 25}, "electron_density_of_states_mass_mₑ": 16, "effective_density_of_conduction_states_at_300_K_per_cm3": 1.6e+21, "conduction_bottom_at": "A", "distance_to_the_next_conduction_band_eV": 0.0, "hole_mass_mₑ": 1.8, "hole_masses_by_direction_mₑ": {"in the ab plane": 3.9, "along c": 0.89}, "hole_density_of_states_mass_mₑ": 7.8, "effective_density_of_valence_states_at_300_K_per_cm3": 5.5e+20, "valence_top_at": "A", "distance_to_the_next_valence_band_eV": 0.0}, "structure": {"cell": {"a": 6.893, "c": 5.887}, "sites": [["Ca", "1a", 0, 0, 0], ["Pa", "2d", "1/3", "2/3", 0.5], ["S", "6k", 0.3569, 0, 0.2583]], "relaxed_in": "r²SCAN+rVV10", "starting_structure": "a calculated one from the Alexandria database"}, "ground_state": {"method": "r²SCAN+rVV10", "program": "dft", "energy_above_hull_meV_per_atom": 58, "magnetic_order": "none"}, "notes_on_the_results": {"notes": ["Two bands meet at the valence top, to within 5 meV.", "HSE06 puts the conduction bottom at Γ, so the electrons' masses may differ from these."], "on_the_method": {"known_error": "We have no test on bands as narrow as its electrons', whose masses depend strongly on the functional, and whose real carriers often hop as small polarons."}}, "run_times": {"this_property": ["r²SCAN+rVV10 single point with band energies, 3 runs (9 atoms, 4×4×4 k-mesh): from 6 s (bands at 2 k-points) to 9 s (bands at 37 k-points) on 4 vCPUs, summing to 23 s.", "r²SCAN+rVV10 single point with band energies, 4 runs (9 atoms, 4×4×4 k-mesh): from 4 s (bands at 215 k-points) to 13 s (bands at 320 k-points) on 16 vCPUs, summing to 41 s.", "BoltzTraP2, band interpolation and Boltzmann transport (9 atoms, 12 bands, 484 irreducible k-points): 25 s on 4 vCPUs (Intel Xeon).", "Together these used 14 vCPU-minutes."]}}